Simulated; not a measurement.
{"property": "binding of a point defect to a dislocation", "host": "SiC", "host_structure": "zinc-blende", "dislocation": "Lomer edge dislocation", "burgers_vector": "1/2⟨110⟩, 3.08 Å long", "line": "⟨110⟩", "glide_plane": "{001}", "core": "C core", "form": "5/7 ring (rings as seen along the line)", "defect": "Cr in place of Si", "series": ["Substitutes for Si, and its vacancy, at the Lomer edge dislocation (C core) in 3C-SiC, by defect", "Cr in place of Si at the dislocations of 3C-SiC, by dislocation"], "definition": "The defect's energy in the perfect crystal less that at its best place found at the core, each over the same cell without it, so that a positive value means attraction. The defect is defined by the atoms added and removed, and may take any shape. The main value has the Fermi level at the middle of each method's own gap, and on each side the charge that HSE06 makes stable there, among those found. The cores' own bands keep their filling.", "cell": "A periodic cell of 560 atoms, 12.3 Å long along the line, has two straight dislocations of opposite sign. Each lies 15 Å from the nearest other, and the cell was strained to cancel its mean stress, except along the line. The two cores are chemically unlike. One dislocation takes the defect.", "method": "Plane-wave PAW DFT in our DFT code, at 0 K, with no vibrations or spin–orbit coupling. Every run has a cutoff of 330 eV (the middle of its fade, and below the program's default for many elements) and Gaussian smearing of 0.01 eV. r²SCAN relaxed the structures, at its own lattice. The values in HSE06 and a dielectric-dependent r²SCAN hybrid (15.3% exact exchange, which is 1/ε∞ in r²SCAN) are single points on those. Each supercell's energy follows our DFT code's search for lower electronic states, magnetic ones included. The reference is a perfect supercell of 576 atoms with the same length along the line. Forces are under 0.02 eV/Å, at the k-point (¼, ¼, ¼). Charged cells have Kumagai and Oba's correction, with r²SCAN's static permittivity (a mean of 9.8), and the two cells are aligned by the potential at the atoms farthest from the cores. A charge counts only where our own test finds its carriers bound to the defect, and not spread through the cell or along a core. A carrier that only a hybrid's own relaxation would trap is missed.", "search": "At the core the learned potential PET-OMat made 55 relaxations, from unlike sites and from random leaps. At each charge of the main search another learned potential relaxed 33 starts. DFT relaxed 18 structures: the lowest of those and some sites picked for their strain or bonding, and at other charges its own lowest and some with a bond opened. The perfect crystal was searched likewise, with 4 in DFT.", "known_errors": "This kind of calculation missed its small check against measurements. In Si, r²SCAN binds neutral O 44% and neutral B 90% more strongly than measured, and neutral Au 53% more weakly, though measurements average over sites. A weaker check of sites, mostly against images of nitride alloys, passed with 9 of 10: in eight cases in GaN, AlN and diamond (four from one experiment) r²SCAN puts the solute on the observed side of the core, as its size alone would, and in GaN it picks the dislocation that gathers more Al, but not the one that gathers more Mg. Binding energies in other hosts, and the charge levels, are unchecked. In 15 repeats, a cell with 1.8 times the atoms changed r²SCAN's binding by 0.025 eV (3%) on average, and by up to 0.08 eV (20%) for a charged dopant in GaAs. In 5, a longer line changed it by 0.016 eV (1%) on average. In 29 random cases, two searches from different seeds, one twice as wide and neither with exchanges of atoms, gave main values within 0.05 eV in 25. For a vacancy and an interstitial in SiC they differed by 0.6 and 0.7 eV (19 and 66%). In 6 cases the energy at some charge differed by over 0.1 eV, so the other charges and the levels are less sure. On 67 bindings in 14 semiconductors, r²SCAN in VASP differed by 0.024 eV (2%) on average, and at most by 0.18 eV (43%), for Cu in InP. That leaves out five in which VASP ended in another spin state, and those in which it gave no value. In 58 tests of r²SCAN, PBEsol and RPBE on small cells, these settings gave forces within 0.5% of those at 600 eV with the default cores.", "doubts": ["Some of these results are doubtful; see the notes after them."], "charge": {"at_the_core": 0, "in_the_perfect_crystal": 0}, "binding_energy_eV": {"r²SCAN": 0.69, "HSE06": 0.7, "dielectric-dependent r²SCAN hybrid": 0.73}, "agreement": "All find attraction. They span 0.04 eV, or 6% of their mean size.", "by_charge": {"+2": {"r²SCAN at the core": "leaves holes in a band", "r²SCAN in the perfect crystal": "4 C at 1.86 Å, 0.0 μB, and metastable, as freeing carriers to a band gains 0.33 eV"}, "+1": {"r²SCAN at the core": "4 C at 1.83–1.94 Å, 1.0 μB, but not stable while the clean core is neutral, so the core itself may hold these carriers", "r²SCAN in the perfect crystal": "4 C at 1.90 Å, 1.0 μB"}, "0": {"r²SCAN at the core": "4 C at 2.00–2.13 Å, 2.0 μB", "r²SCAN in the perfect crystal": "4 C at 1.95 Å, 2.0 μB", "binding_eV": {"r²SCAN": 0.69, "HSE06": 0.7}}, "−1": {"r²SCAN at the core": "4 C at 2.07–2.19 Å, 3.0 μB", "r²SCAN in the perfect crystal": "not calculated"}, "−2": {"r²SCAN at the core": "leaves electrons in a band", "r²SCAN in the perfect crystal": "leaves electrons in a band"}}, "charge_levels": {"about": "Transitions between the charges that count, in eV above the perfect crystal's valence edge, so with no shallow, hydrogen-like ones. HSE06 has only the charges that r²SCAN makes stable in or near its gap, at the core or in the crystal. The core's are given only within the window in which the clean core stays neutral, as judged by the clean array's bands and by opening a bond to trap two carriers.", "r²SCAN": {"crystal's_gap": 1.72, "in_the_perfect_crystal": {"+1/0": 0.07}, "window": [0.34, 1.66], "at_the_core": {"0/−1": 1.25}, "binding_eV_with_the_Fermi_level_at_the_window's_ends": [0.69, 1.1]}, "HSE06": {"crystal's_gap": 2.23, "in_the_perfect_crystal": {"+1/0": 0.12}, "window": [0.34, 2.18], "at_the_core": {"0/−1": 1.36}, "binding_eV_with_the_Fermi_level_at_the_window's_ends": [0.72, 1.53]}}, "by_place": {"about": "r²SCAN's binding at each unlike place that it relaxed, with the charge 0 there and in the perfect crystal. ", "columns": ["x from the core's middle (Å)", "y", "the clean site's volume (% over the crystal's)", "nearest atoms", "binding (eV)"], "rows": [[0.0, -3.1, 19.8, "4 C at 2.00–2.13 Å", 0.69], [2.0, -1.0, 8.5, "4 C at 1.90–2.14 Å", 0.55], [1.4, 1.3, -6.4, "4 C at 1.90–1.96 Å", 0.25], [7.6, 5.4, 0.0, "4 C at 1.92–1.97 Å", 0.04, "between the dislocations"], [0.0, 3.7, -10.2, "4 C at 1.88 Å", -0.49]]}, "structures_in_r²SCAN": {"about": "Of the main states. Atoms are given in Å from the guest, with z along the line, and at the core y normal to {001}. The crystal's nearest neighbours are 1.89 Å apart. A Löwdin charge depends on its basis, and suits only a comparison of the two places.", "clean_core": {"period_ang": 3.08, "in_6.16_ang_of_line": {"rings_of_3_4_5_or_7_atoms": {"5": 4, "7": 4}, "atoms_without_their_four_usual_neighbours": {"C bonded to 1 C and 3 Si": 4}}, "shortest_and_longest_bonds_ang": {"Si–C": [1.79, 2.07], "C–C": [1.64, 1.64]}, "least_and_greatest_bond_angle_deg": [92, 129]}, "at_the_core": {"ang_from_the_core's_middle": 3.1, "side": "away from the extra half-plane (stretched)", "clean_site's_Voronoi_volume_percent_over_the_crystal's": 19.8, "clean_site's_neighbours": {"C": 4}, "electron's_potential_energy_at_the_clean_site_over_the_far_atoms'_eV": -0.91, "nearest_atoms": "4 C at 2.00–2.13 Å", "ang_off_its_site": 0.06, "host_atoms_that_moved_over_0.3_bonds": 0, "Lowdin_charge_e": 1.14, "moment_added_to_the_cell_muB": 2.0, "guest's_Hirshfeld_moment_muB": 2.19, "atoms": ["Cr 0.00 0.00 0.00", "C 0.00 -1.25 1.55", "C 0.00 -1.25 -1.56", "C -1.86 1.03 0.00", "C 1.86 1.03 0.00", "Si 0.00 -0.05 3.07", "Si 0.00 -0.05 -3.07", "Si -1.59 -2.41 1.53", "Si 1.59 -2.41 1.53", "Si -1.59 -2.41 -1.54", "Si 1.59 -2.41 -1.54", "Si -2.02 2.12 1.54", "Si 2.02 2.12 1.54", "Si -2.02 2.12 -1.54", "Si 2.02 2.12 -1.54", "Si 3.31 -0.19 0.00", "Si -3.31 -0.19 0.00"]}, "in_the_perfect_crystal": {"nearest_atoms": "4 C at 1.95 Å", "ang_off_its_site": 0.0, "host_atoms_that_moved_over_0.3_bonds": 0, "Lowdin_charge_e": 1.1, "moment_added_to_the_cell_muB": 2.0, "guest's_Hirshfeld_moment_muB": 1.93, "relaxation_volume_from_the_cell's_pressure_ang3": 2.9, "atoms": ["Cr 0.00 0.00 0.00", "C 0.92 -0.65 -1.59", "C 0.92 -0.65 1.59", "C -1.84 -0.65 0.00", "C 0.00 1.95 0.00", "Si 0.00 0.00 3.09", "Si 0.00 0.00 -3.09", "Si -2.68 0.00 -1.55", "Si -1.78 -2.53 0.00", "Si -2.68 0.00 1.55", "Si -0.89 2.52 -1.55", "Si -0.89 2.52 1.55", "Si 0.89 -2.53 1.54", "Si 0.89 -2.53 -1.54", "Si 1.79 2.52 0.00", "Si 2.68 0.00 1.54", "Si 2.68 0.00 -1.54"]}}, "notes_on_the_results": {"doubts": ["So whatever happens over about 5 Å from a core may owe more to the cell than to a lone dislocation."]}, "run_times": ["r²SCAN relaxation of the host alone in the dipole's cell, with a search for lower electronic states, in our DFT code (560 atoms): 261 s on 16 vCPUs (AMD EPYC).", "a search of a defect's sites and shapes, with the learned potential PET-OMat, 2 runs (560 to 576 atoms): 179 to 562 s each on 16 vCPUs (AMD EPYC).", "r²SCAN relaxation of the defect in the dipole's cell, with a search for lower electronic states, in our DFT code, 18 runs (560 atoms): 27 to 123 s each on one H100.", "relaxations with a learned potential, and not DFT, 9 runs (560 to 576 atoms): 4 to 9 s each on one shared H100.", "HSE06 single point of the defect in the dipole's cell, with a search for lower electronic states, in our DFT code, 3 runs (560 atoms): 37 to 84 s each on one H100.", "HSE06 single point of the host alone in the dipole's cell, with a search for lower electronic states, in our DFT code (560 atoms): 32 s on one H100.", "r²SCAN relaxation of carriers that the clean core traps, in the dipole's cell, with a search for lower electronic states, in our DFT code, 2 runs (560 atoms): 290 to 336 s each on 16 vCPUs (AMD EPYC).", "dielectric-dependent r²SCAN hybrid single point of the defect in the dipole's cell, with a search for lower electronic states, in our DFT code (560 atoms): 57 s on one H100.", "dielectric-dependent r²SCAN hybrid single point of the host alone in the dipole's cell, with a search for lower electronic states, in our DFT code (560 atoms): 39 s on one H200.", "r²SCAN relaxation of the host alone in the perfect supercell, with a search for lower electronic states, in our DFT code (576 atoms): 245 s on 16 vCPUs (AMD EPYC).", "r²SCAN relaxation of the defect in the perfect supercell, with a search for lower electronic states, in our DFT code, 4 runs (576 atoms): 28 to 46 s each on one H100.", "HSE06 single point of the defect in the perfect supercell, with a search for lower electronic states, in our DFT code, 3 runs (576 atoms): 37 to 75 s each on one H100.", "HSE06 single point of the host alone in the perfect supercell, with a search for lower electronic states, in our DFT code (576 atoms): 29 s on one H200.", "dielectric-dependent r²SCAN hybrid single point of the defect in the perfect supercell, with a search for lower electronic states, in our DFT code (576 atoms): 49 s on one H100.", "dielectric-dependent r²SCAN hybrid single point of the host alone in the perfect supercell, with a search for lower electronic states, in our DFT code (576 atoms): 36 s on one H200."]}